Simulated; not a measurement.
{"formula": "Fe2MnSi", "space_group": "Fm-3m", "property": "surface energy and work function", "of": {"face": "(1 1 1)", "terminations": ["Mn, with Fe at 0.84 Å beneath it as cut", "Fe, with Si at 0.78 Å beneath it as cut"]}, "method": {"name": "r²SCAN on a slab", "program": "dft", "known_error": "In our r²SCAN tests on four faces of Fe and Ni, work functions were 0.25 to 1.0 eV too low, and Fe's mean surface energy matched measurement; other magnets' are untested."}, "notes": ["The surface stress is rough: in our test on one face of a metal, it went from 0.8 to 1.9 N/m with the mesh and the thickness.", "The moments are sizes, for each element's outermost atoms, however deep those lie. Each is within a sphere whose radius is about 0.4 of its atom's shortest bond, so a change in that bond at the face changes the value by that alone.", "The cut breaks 29.9 Fe–Mn (2.39 to 2.42 Å), 22.4 Fe–Fe (2.82 Å), 22.4 Mn–Si (2.78 Å) and 14.9 Fe–Si (2.45 Å) bonds per nm², for the two new faces together.", "The slab's two sides differ, so its energy and stress are their means, and any pair of numbers is in the order of the terminations.", "The slab is bare and stoichiometric. A learned potential (PET-OMat) chose its cut and starting positions, from which r²SCAN relaxed it, with its middle held. A reconstruction may have been missed, and no other thickness was tried.", "The remaining notes are on the crystal's structure and ground state.", "A real form can lie above another if it is made at high pressure or temperature. DFT can also misrank two forms, as r²SCAN puts rutile above anatase, and hcp Co above bcc.", "r²SCAN puts the magnetic metals Cr, Fe and Co too low in energy beside many of their compounds, so one that has been made can seem unstable, most of all where that element is among its competing phases.", "r²SCAN can give a metal moments that are too large, or that the real one lacks, and can choose the wrong order."], "caution": "Some of these results are doubtful; see the notes after them.", "values": {"mean_surface_energy_J_per_m2": 2.4, "work_function_eV": [3.42, 3.55], "mean_tensile_surface_stress_averaged_over_directions_N_per_m": -0.4, "outer_atoms_move_out_from_slab_middle_A": [{"Mn": 0.3}, {"Fe": -0.11}], "moment_within_spheres_of_topmost_atoms_μB": [{"Mn": 4.09, "Fe": 1.57}, {"Mn": 2.89, "Fe": 2.65}], "their_moment_within_spheres_in_the_crystal_μB": [{"Mn": 2.76, "Fe": 0.89}, {"Mn": 2.76, "Fe": 0.89}]}, "structure": {"cell": {"a": 5.57}, "sites": [["Fe", "8c", 0.25, 0.25, 0.25], ["Mn", "4a", 0, 0, 0], ["Si", "4b", 0.5, 0.5, 0.5]], "relaxed_in": "r²SCAN", "starting_structure": "a calculated one from the Materials Project", "slab": {"atoms": 16, "thickness_A": 12.9, "surface_cell": {"a": 3.93, "b": 3.93, "gamma": 120.0}}}, "ground_state": {"method": "r²SCAN", "program": "dft", "energy_above_hull_meV_per_atom": 84, "magnetic_order": "antiferromagnetic"}, "notes_on_the_results": {"notes": ["The slab was started in the crystal's magnetic order, and no other was tried, but the spins of some Fe atoms near a face turned over.", "The remaining notes are on the crystal's structure and ground state.", "Another structure of this formula, one built by analogy with a form of Fe₂CoSi, in space group F-43m, lies 6 meV per atom below the crystal.", "In its magnetic order, a distortion strains the crystal by up to 0.4% and shifts atoms by up to 0.03 Å, which is averaged out in the structure that is given."]}, "run_times": {"this_property": ["The learned potential PET-OMat, screening and relaxations of candidate slabs, 3 runs (at most 96 atoms): from 51 s (1 face) to 2.1 min (7 faces) on 16 vCPUs (AMD EPYC), summing to 3.8 min.", "r²SCAN relaxation in a fixed cell, 3 runs (spin-polarised, cell with vacuum): from 1.9 min (16 atoms, 100 k-points, 5 steps) to 14 min (48 atoms, 36 k-points, 8 steps) on 16 vCPUs, summing to 30 min.", "r²SCAN single point, 6 runs (spin-polarised): from 22 s (8 atoms, 2,156 k-points) to 24 min (48 atoms, 64 k-points, cell with vacuum) on 16 vCPUs, summing to 30 min.", "Together these used 17 vCPU-hours.", "These runs were for 3 cuts of its faces together."]}}